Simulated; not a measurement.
{"formula": "La6MgGe2S14", "space_group": "P3", "property": "band gap", "method": {"name": "HSE06, without phonons or spin–orbit coupling, but for the values that name the coupling", "program": "dft", "known_error": "In our tests on 150 semiconductors to which it gave 1 to 4 eV, HSE06 missed the measured gap by 0.3 eV on average, and was up to about 1 eV too narrow in ionic ones."}, "values": {"band_gap_eV": 2.83, "gap_type": "indirect", "valence_top_at": "Γ", "conduction_bottom_at": "K", "least_direct_gap_eV": 3.03, "least_direct_gap_at": "K", "band_gap_with_spin_orbit_eV": 2.81}, "structure": {"cell": {"a": 10.406, "c": 5.838}, "sites": [["La", "3d", 0.1244, 0.357, 0], ["La", "3d", 0.3565, 0.2312, 0.4929], ["Mg", "1a", 0, 0, 0.7607], ["Ge", "1b", "1/3", "2/3", 0.4169], ["Ge", "1c", "2/3", "1/3", 0.9077], ["S", "1b", "1/3", "2/3", 0.7895], ["S", "1c", "2/3", "1/3", 0.2812], ["S", "3d", 0.0865, 0.2443, 0.5237], ["S", "3d", 0.1092, 0.5885, 0.2673], ["S", "3d", 0.244, 0.1601, -0.0004], ["S", "3d", 0.5216, 0.1087, 0.7606]], "relaxed_in": "r²SCAN", "starting_structure": "a calculated one from the Alexandria database"}, "ground_state": {"method": "r²SCAN", "program": "dft", "energy_above_hull_meV_per_atom": 0, "band_gap_eV": 2.32, "magnetic_order": "none"}, "notes_on_the_results": {"notes": ["The gap with spin–orbit coupling is HSE06's, less the 0.02 eV that the coupling takes from the gap in r²SCAN on this structure."]}, "run_times": {"this_property": ["HSE06 single point with band energies (23 atoms, 24 k-points, bands at 4 k-points): 97 s on 16 vCPUs (AMD EPYC).", "r²SCAN+SOC single point with band energies (23 atoms, 24 k-points, with a search for the band edges over many further k-points): 2.1 min on 16 vCPUs (AMD EPYC).", "Together these used 59 vCPU-minutes.", "Of these, the runs added for a study of the band edges with spin–orbit coupling (methods run: r²SCAN+SOC) used 34 vCPU-minutes.", "A calculation may also rest on runs that weren't added for it."]}}